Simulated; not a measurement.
{"formula": "BaGaON", "space_group": "Pca2_1", "property": "band gap", "method": {"name": "HSE06, without phonons or spin–orbit coupling, but for the values that name the coupling", "program": "dft", "known_error": "In our tests on 150 semiconductors to which it gave 1 to 4 eV, HSE06 missed the measured gap by 0.3 eV on average, and was up to about 1 eV too narrow in ionic ones."}, "notes": ["Coordinates of k are in the reciprocal axes of the conventional cell."], "values": {"band_gap_eV": 3.04, "gap_type": "indirect, but nearly direct", "valence_top_at": "Γ", "conduction_bottom_at": "zone-boundary point k = (0, 0.5, 0)", "least_direct_gap_eV": 3.06, "least_direct_gap_at": "Γ", "band_gap_with_spin_orbit_eV": 3.05}, "structure": {"cell": {"a": 6.046, "b": 7.736, "c": 5.535}, "sites": [["Ba", "4a", 0.0428, 0.1783, 0], ["Ga", "4a", 0.0909, 0.5874, 0.0031], ["O", "4a", 0.0372, 0.8357, 0.0093], ["N", "4a", 0.1438, 0.5227, 0.6744]], "relaxed_in": "r²SCAN", "starting_structure": "a calculated one from the Open Quantum Materials Database"}, "ground_state": {"method": "r²SCAN", "program": "dft", "energy_above_hull_meV_per_atom": 68, "band_gap_eV": 2.25, "magnetic_order": "none"}, "notes_on_the_results": {"notes": ["The gap with spin–orbit coupling is HSE06's, plus the 0.01 eV that the coupling adds to the gap in r²SCAN on this structure."]}, "run_times": {"this_property": ["HSE06 single point (16 atoms, 32 k-points): 16 s on 16 vCPUs (AMD EPYC).", "r²SCAN+SOC single point with band energies (16 atoms, 36 k-points, with a search for the band edges over many further k-points): 59 s on 16 vCPUs (AMD EPYC).", "Together these used 20 vCPU-minutes.", "Of these, the runs added for a study of the band edges with spin–orbit coupling (methods run: r²SCAN+SOC) used 16 vCPU-minutes.", "A calculation may also rest on runs that weren't added for it."]}}